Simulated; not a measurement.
{"material": "amorphous Sb₇Ge₅Se₈₈", "family": "selector and phase-change alloys", "design": {"base": "Se", "second": "Sb", "second_percent": 7, "third": "Ge", "third_percent": 5, "fourth": null, "fourth_percent": 0}, "nominal_atomic_percent": {"Ge": 5.0, "Sb": 7.0, "Se": 88.0}, "method": "One cell of this glass, which learned potentials quenched from the melt and DFT then relaxed. One cell's values scatter about the glass's. The melts were cooled under a load, which was chosen to bring six trial glasses near their measured densities. So fast a quench leaves more disorder than a real glass has, and the composition may really crystallise or unmix. VASP then calculated the cells in r²SCAN+rVV10 at one k-point, without spin. A cell counts as relaxed if no force is over 0.15 eV/Å. A learned potential proposes how the ions follow a strain or a field, and directions in which it slides are pinned. That can leave one cell's modulus a fifth too high. The moduli are Voigt's averages, an upper bound. Neighbours are counted within 0.4 Å of the sum of their covalent radii but not across four-membered rings, and their means are over the atoms. The mean bond length averages each kind of bond's median. The formation energy is from the elements' crystals and molecules, whose runs had their own cutoff and k-meshes, with no correction. The electrons' responses are plain r²SCAN's. The spectrum is of independent electrons on a finer mesh, with the empty bands raised by HSE06's shift. Tauc's line is fitted where α is 100,000 to 400,000 per cm. The index is at 1550 nm, from that spectrum alone. The index leaves out the defects' absorption, below the Tauc gap or under 0.25 eV in r²SCAN. A nearly gapless cell's index can be a fifth from the others'.", "check_against_measurements": {"summary": "Against measurements on chalcogenide films and glasses, this method's mean error, and its root-mean-square error in a change, were: density 3% low and 4% (32 cases, and 1 with no value); Young's modulus 14% low and 20% (32 cases); index 7% high and 11% (18 cases); dielectric constant κ 4% high and 24% (8 cases, and 2 with no value); Tauc gap 22% low and 29% (27 cases). Over amorphous materials of all sorts, they were 1% high and 2% for 50 bond lengths, and 1% high and 13% for 53 coordination numbers. Between like materials the Tauc gap did no better than predicting no change. There were too few cases to judge dielectric constant κ. No formation energy or thermal conductivity was compared.", "properties": {"density": {"bar": "met", "least_change_taken_as_resolved": "10%"}, "Young's modulus": {"bar": "missed, with an error in a change of 20%, against a bar of 13% and 44% for predicting no change", "least_change_taken_as_resolved": "22%"}, "refractive index": {"bar": "missed, with an error in a change of 11%, against a bar of 3.5% and 22% for predicting no change", "least_change_taken_as_resolved": "13%"}, "mean bond length": {"bar": "missed, with an error in a change of 2.7% among films, against a bar of 2% and 22% for predicting no change", "least_change_taken_as_resolved": "4%"}, "mean coordination number": {"bar": "missed, with an error in a change of 13% (15% among films), against a bar of 10% and 69% for predicting no change", "least_change_taken_as_resolved": "17%"}}, "failed": {"Tauc gap, between like materials": "an error in a change of 29%, against a bar of 9% and 24% for predicting no change"}}, "atoms_in_the_cell": {"Ge": 5, "Sb": 8, "Se": 90}, "density_g_per_cm3": 4.379, "youngs_modulus_gpa": 12.264, "mean_coordination": 2.194, "mean_bond_length_angstrom": 2.423, "formation_energy_ev_per_atom": 0.002, "static_dielectric_constant": 9.804, "refractive_index": 2.721, "tauc_gap_ev": 1.484, "bulk_modulus_gpa": 9.553, "shear_modulus_gpa": 4.768, "electronic_dielectric_constant": 7.539, "hse06_gap_between_levels_at_gamma_ev": 0.839, "failures": [], "structure_from_the_learned_potential": {"cubic_cell_side_angstrom": 14.629, "positions_angstrom": {"Ge": [[5.233, 2.027, 0.62], [2.191, 3.531, 1.509], [14.141, 9.15, 13.045], [11.895, 14.508, 1.694], [10.055, 11.68, 2.719]], "Sb": [[13.123, 3.068, 3.603], [0.656, 9.039, 1.773], [3.908, 1.983, 11.655], [0.095, 2.428, 7.644], [10.806, 8.098, 4.421], [13.351, 3.024, 11.488], [1.793, 0.861, 4.053], [2.765, 11.296, 14.164]], "Se": [[9.653, 9.802, 14.368], [10.594, 8.199, 13.004], [12.059, 0.01, 12.31], [7.746, 13.35, 9.834], [11.228, 9.942, 1.593], [14.583, 11.233, 13.977], [9.942, 0.973, 12.119], [6.199, 0.495, 2.155], [2.941, 1.475, 0.6], [7.779, 1.964, 5.326], [5.315, 12.412, 0.275], [3.932, 7.521, 4.732], [0.048, 3.813, 0.57], [13.258, 4.414, 6.782], [0.781, 3.562, 9.933], [8.505, 5.754, 14.408], [5.922, 8.74, 5.432], [0.11, 7.749, 5.28], [3.952, 13.393, 9.624], [5.528, 4.194, 1.598], [12.178, 9.326, 11.662], [11.418, 12.893, 9.623], [9.664, 9.692, 7.602], [7.475, 6.567, 11.03], [6.578, 7.473, 1.785], [0.857, 6.816, 3.226], [3.416, 10.252, 9.086], [10.583, 13.592, 14.548], [9.365, 5.174, 3.065], [12.529, 5.434, 12.127], [6.621, 5.771, 13.076], [9.421, 3.72, 13.48], [0.199, 12.292, 10.646], [4.99, 9.187, 12.243], [9.558, 1.34, 9.813], [11.634, 4.222, 13.959], [11.221, 2.809, 9.062], [6.729, 12.093, 4.12], [0.244, 12.721, 2.415], [7.575, 9.202, 8.596], [6.698, 9.746, 1.394], [13.979, 11.693, 7.08], [9.608, 14.314, 6.722], [13.988, 7.519, 0.108], [12.798, 1.04, 8.577], [2.463, 12.669, 1.774], [6.979, 10.483, 12.334], [11.436, 12.636, 7.239], [6.102, 1.659, 13.069], [1.301, 6.567, 11.123], [8.694, 12.902, 1.292], [11.464, 6.26, 2.697], [4.78, 8.497, 10.044], [13.108, 9.303, 4.696], [8.652, 10.822, 4.489], [8.018, 1.747, 2.979], [8.037, 4.552, 10.018], [4.92, 3.94, 5.361], [5.982, 4.026, 8.931], [3.049, 8.932, 0.841], [2.959, 13.818, 12.417], [10.707, 6.43, 6.441], [11.202, 2.111, 2.1], [6.681, 7.476, 7.314], [4.402, 4.415, 10.577], [3.871, 5.787, 6.287], [14.614, 8.83, 8.418], [0.565, 13.1, 8.384], [7.812, 6.817, 3.734], [5.2, 10.606, 3.03], [1.422, 8.794, 11.657], [3.618, 5.241, 0.719], [9.509, 11.893, 10.494], [13.952, 0.917, 4.855], [6.187, 12.659, 12.758], [2.653, 0.984, 6.511], [11.538, 3.28, 5.63], [2.154, 9.182, 7.463], [4.781, 14.624, 6.153], [0.026, 6.599, 9.027], [5.032, 0.882, 9.541], [0.818, 3.062, 13.066], [7.774, 13.128, 7.479], [2.04, 3.477, 3.861], [0.759, 14.255, 11.754], [14.19, 14.608, 1.099], [11.088, 7.951, 8.193], [7.26, 4.156, 5.924], [4.501, 12.637, 7.341], [11.691, 13.147, 3.654]]}}, "structure_relaxed_by_dft": {"cubic_cell_side_angstrom": 14.74, "positions_angstrom": {"Ge": [[5.228, 2.377, 0.744], [1.933, 3.415, 1.364], [14.292, 9.133, 13.108], [11.982, 0.022, 1.815], [10.023, 12.002, 2.808]], "Sb": [[13.201, 3.257, 3.654], [0.713, 8.923, 1.632], [4.243, 1.74, 11.886], [0.001, 2.509, 7.7], [11.084, 8.436, 4.409], [13.295, 3.16, 11.496], [1.821, 0.955, 4.185], [2.598, 11.53, 14.567]], "Se": [[9.711, 9.881, 14.61], [10.753, 8.195, 13.439], [12.131, 14.559, 12.305], [8.214, 13.042, 10.194], [11.306, 10.374, 1.611], [14.599, 11.137, 14.34], [10.071, 1.044, 12.188], [5.948, 1.047, 2.576], [3.048, 1.466, 0.553], [7.981, 2.052, 5.51], [5.157, 12.553, 14.716], [4.137, 7.626, 4.726], [14.481, 3.271, 0.463], [13.21, 4.494, 6.952], [0.526, 3.854, 9.947], [8.325, 5.632, 0.093], [6.18, 8.764, 5.501], [0.172, 7.45, 5.036], [3.931, 13.656, 9.484], [5.081, 4.687, 1.424], [12.223, 9.267, 11.923], [11.822, 12.959, 10.609], [9.49, 9.878, 7.841], [7.84, 6.487, 11.214], [6.638, 7.709, 1.921], [1.304, 6.74, 3.036], [3.708, 9.959, 8.542], [10.571, 13.844, 0.083], [9.614, 5.394, 3.033], [12.242, 5.466, 12.148], [6.674, 6.095, 13.194], [9.316, 3.693, 13.9], [0.736, 12.048, 9.805], [4.554, 8.975, 12.114], [9.681, 1.178, 9.893], [11.58, 4.316, 14.105], [11.165, 2.758, 8.964], [6.807, 12.419, 4.145], [0.026, 12.768, 2.599], [7.476, 9.161, 8.863], [6.756, 9.973, 1.466], [13.895, 12.428, 6.475], [10.312, 13.878, 7.095], [14.395, 7.321, 14.617], [12.857, 1.044, 8.639], [2.305, 12.634, 2.197], [6.671, 9.95, 12.52], [11.825, 11.925, 7.358], [6.357, 1.879, 13.452], [1.128, 6.865, 10.826], [8.668, 13.365, 1.454], [11.585, 6.645, 2.594], [4.658, 8.245, 9.877], [13.577, 9.271, 4.473], [8.715, 11.143, 4.63], [8.119, 1.847, 3.178], [8.026, 4.304, 10.359], [5.192, 4.101, 5.244], [6.049, 3.976, 9.104], [3.127, 9.09, 0.623], [2.593, 13.491, 12.648], [10.924, 6.761, 6.429], [11.267, 2.245, 2.182], [6.855, 7.478, 7.357], [4.31, 4.069, 10.663], [4.012, 5.855, 6.226], [14.679, 9.126, 8.144], [0.541, 13.595, 7.987], [8.028, 7.013, 3.761], [5.327, 10.844, 3.138], [1.271, 9.089, 11.461], [3.074, 5.255, 0.368], [9.927, 11.697, 11.117], [14.04, 1.121, 4.915], [6.062, 12.226, 12.589], [2.79, 1.307, 6.59], [11.563, 3.457, 5.635], [2.115, 8.938, 7.145], [4.905, 0.343, 6.193], [14.343, 6.987, 8.933], [5.687, 0.381, 10.218], [0.701, 3.275, 12.984], [8.329, 12.942, 7.768], [2.087, 3.507, 3.726], [0.535, 13.526, 11.644], [14.326, 0.036, 1.314], [11.152, 8.28, 8.221], [7.476, 4.26, 6.051], [4.725, 13.035, 7.384], [11.725, 13.398, 3.757]]}}, "run_times": ["melt and quench on a learned NEP in LAMMPS, and an anneal on PET-MAD-S 1.6, 6 runs (97 to 104 atoms): 882 to 1,382 s each on 4 vCPUs (AMD EPYC).", "r²SCAN+rVV10 relaxation in VASP, 6 runs (97 to 104 atoms): 542 to 2,393 s each on 16 vCPUs (AMD EPYC, Intel Xeon).", "r²SCAN response to a field in VASP, 4 runs (97 to 104 atoms): 2,072 to 5,077 s each on 16 vCPUs (AMD EPYC, Intel Xeon).", "r²SCAN+rVV10 force constants in VASP, 4 runs (97 to 104 atoms): 434 to 971 s each on 16 vCPUs (AMD EPYC, Intel Xeon).", "r²SCAN+rVV10 elastic constants in VASP, 6 runs (97 to 104 atoms): 544 to 1,499 s each on 16 vCPUs (AMD EPYC).", "HSE06 levels in VASP, 4 runs (97 to 104 atoms): 163 to 305 s each on 16 vCPUs (AMD EPYC, Intel Xeon).", "r²SCAN optical spectrum in VASP, 4 runs (97 to 104 atoms): 658 to 879 s each on 16 vCPUs (AMD EPYC)."]}